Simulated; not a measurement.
{"formula": "La6SnO12", "space_group": "P-1", "property": "lattice thermal conductivity", "of": {"temperature_K": 300}, "method": {"name": "harmonic phonons by finite displacements in r²SCAN", "program": "Our DFT code for the forces and phonopy 4.13 for the interpolation, with our own scripts for the force constants and sums", "known_error": "In our tests of r²SCAN, 11 of 136 crystals with a measured structure had an imaginary mode, and in 7 crystals whose lowest mode was at 20i to 73i cm⁻¹, VASP's lay within 9 cm⁻¹ of it."}, "notes": ["The electrons are smeared by 0.15 eV, which weakens any anomaly that comes from the Fermi surface.", "The k-points can move a metal's low modes far: in our tests a denser mesh raised one by half in one metal, and made a large imaginary one real in another.", "The spectrum is that of this magnetic state, and weak moments that the real metal lacks could hide an instability.", "The values leave out spin–orbit coupling.", "The remaining notes are on the crystal's structure and ground state.", "Without a U, r²SCAN can turn an insulating oxide or halide with moments into a metal.", "r²SCAN can give a metal moments that are too large, or that the real one lacks, and can choose the wrong order."], "caution": "Some of these results are doubtful; see the notes after them.", "structure": {"cell": {"a": 6.768, "b": 6.866, "c": 6.971, "alpha": 98.91, "beta": 101.46, "gamma": 96.77}, "sites": [["La", "2i", 0.1483, 0.6084, 0.2817], ["La", "2i", 0.2963, 0.1352, 0.5986], ["La", "2i", 0.3901, 0.7045, 0.8585], ["Sn", "1a", 0, 0, 0], ["O", "2i", 0.0449, 0.7013, 0.9376], ["O", "2i", 0.0606, 0.9586, 0.2959], ["O", "2i", 0.154, 0.4407, 0.5753], ["O", "2i", 0.2965, 0.0647, 0.9554], ["O", "2i", 0.4119, 0.8224, 0.5612], ["O", "2i", 0.4566, 0.5986, 0.1808]], "relaxed_in": "r²SCAN", "starting_structure": "a calculated one from the Alexandria database"}, "values": {"conductivity_W_per_m_K": null}, "ground_state": {"method": "r²SCAN", "program": "our DFT code", "energy_above_hull_meV_per_atom": 102, "magnetic_order": "antiferromagnetic"}, "notes_on_the_results": {"notes": ["No conductivity was calculated, since the Boltzmann equation needs every phonon to be real.", "The imaginary modes weren't calculated again with more k-points, although too few can make one where the bands are steep.", "There are imaginary modes at 8 of the 8 wavevectors that were calculated. The lowest calculated mode is 221i cm⁻¹ at Γ. It has 48% of its kinetic energy on Sn, 38% on O and 14% on La. O moves furthest. So in r²SCAN the crystal would distort at 0 K, but that functional can invent such a mode in a magnetic metal. In our test it gave a stable ferromagnet (hcp Co) a mode of about 250i cm⁻¹ in two codes, where PBEsol has a real one at 266 cm⁻¹.", "The remaining notes are on the crystal's structure and ground state.", "The crystal's relaxation began in space group R-3 with 19 atoms in the primitive cell, and didn't keep that symmetry.", "Against the structure on which the magnetic orders were first compared, the lowest one's relaxation strains the crystal by up to 3.3% and shifts atoms by up to 0.17 Å.", "The ground state's Fermi level lies about 0.2 eV below a gap of about 0.6 eV, with 2 holes between them for every 38 atoms."]}, "run_times": {"this_property": ["Our DFT code, r²SCAN single point, 271 runs (spin-polarised): from 48 s (38 atoms, 72 k-points) to 3.4 min (76 atoms, 36 k-points) on 16 vCPUs (AMD EPYC), summing to 9.3 h.", "phonopy, phonon spectrum and thermal properties from given force constants (19 atoms): 4 s on 4 vCPUs (Intel Xeon).", "phonopy, phonon density of states from given force constants (19 atoms): 2 s on 4 vCPUs (Intel Xeon).", "Together these used 148 vCPU-hours."]}}